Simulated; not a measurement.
{"formula": "Na2CuZnF8", "space_group": "Cmmm", "property": "plasma frequency and Fermi velocity", "method": {"name": "r²SCAN", "program": "The DFT code and BoltzTraP2 26.3.1", "known_error": "In our tests on 28 metals, its plasma frequencies missed the measured ones by 13% in the median and were mostly too high, most of all in the magnets Fe and FeSn, at 1.7 and 2.6 times the measured."}, "notes": ["BoltzTraP2 interpolated the bands from 1059 irreducible k-points. The sums over the Fermi surface are at 300 K, without spin–orbit coupling. The plasma frequency is Drude's, unscreened. All electrons are taken to have one mean free path λ, which isn't calculated. Correlations that make electrons heavier are left out.", "These are the figures of the magnetic order that is given, and can change much with that order.", "The remaining notes are on the crystal's structure and ground state.", "Without a U, r²SCAN can turn an insulating oxide or halide with moments into a metal.", "r²SCAN can give a metal moments that are too large, or that the real one lacks, and can choose the wrong order."], "caution": "The crystal's structure or ground state is in some doubt; see the notes after the results.", "structure": {"cell": {"a": 6.762, "b": 7.089, "c": 6.234}, "sites": [["Na", "4k", 0, 0, 0.2477], ["Cu", "2b", 0.5, 0, 0], ["Zn", "2c", 0.5, 0, 0.5], ["F", "4g", 0.2329, 0, 0], ["F", "4h", 0.2289, 0, 0.5], ["F", "8n", 0, 0.325, 0.232]], "relaxed_in": "r²SCAN", "starting_structure": "a calculated one from the Alexandria database"}, "values": {"plasma_frequency_eV": 0.84, "rms_fermi_velocity_1e5_m_per_s": 0.9, "resistivity_times_mean_free_path_1e-16_ohm_m2": 65.7, "lowest_plasma_frequency_eV": 0.37, "highest_plasma_frequency_eV": 1.19, "resistivity_times_mean_free_path_along_best_axis_1e-16_ohm_m2": 33.8, "resistivity_times_mean_free_path_along_worst_axis_1e-16_ohm_m2": 293, "spin_polarisation_of_current_percent": 100}, "ground_state": {"method": "r²SCAN", "program": "dft", "energy_above_hull_meV_per_atom": 48, "magnetic_order": "ferromagnetic", "kind_of_order_is_decided_in_this_method": false}, "notes_on_the_results": {"notes": ["The plasma frequency is 1.19 eV along a, 0.75 along c and 0.37 along b, with a root mean square of 0.84.", "The resistivity times λ is 33.8 × 10⁻¹⁶ Ω m² along a, 79.0 along c and 293 along b, with a harmonic mean of 65.7.", "The mean plasma frequency is 0.84 eV for the majority spin and 0.00 eV for the minority spin, which add in squares. In these sums the two spins have 0.42 and 0.00 states per eV and atom. With one relaxation time, the current's spin polarisation is 100%, in favour of the majority spin.", "The remaining notes are on the crystal's structure and ground state.", "The crystal's relaxation began in space group C2/m with 12 atoms in the primitive cell, and ended within 0.03 Å of the higher symmetry of space group Cmmm.", "The magnetic order is undecided, since the lowest states are too close to rank with confidence.", "The ground state's Fermi level lies about 0.2 eV below a gap of about 1.1 eV, with 1 hole between them for every 12 atoms."]}, "run_times": {"this_property": ["r²SCAN single point with band energies, 6 runs (12 atoms, 640 k-points, spin-polarised): from 33 s (bands at 529 k-points) to 61 s (bands at 320 k-points) on 16 vCPUs (Intel Xeon), summing to 4.4 min.", "BoltzTraP2, band interpolation and Boltzmann transport, 3 runs (12 atoms, 4 bands): from 3 s (141 irreducible k-points) to 6 s (1,059 irreducible k-points) on 4 vCPUs (AMD EPYC), summing to 13 s.", "Together these used 72 vCPU-minutes."]}}